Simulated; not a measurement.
{"formula": "SrCaFeSnO6", "space_group": "F-43m", "property": "relaxed structure and formation energy", "method": {"name": "r²SCAN+U (U = 2.5 eV on Fe)", "program": "dft", "known_error": "On oxides and halides with a U in our tests, it missed measured formation enthalpies by 0.03 eV per atom and volumes by 1% on average. Its competing phases and elements may have used any of our builds. Put on one zero, their energies agreed within 0.13 meV per atom in nine of ten, but about one magnetic run in fifty ended in another state."}, "notes": ["A learned potential took the relaxation's first steps, and DFT finished it. No distortion of lower symmetry was looked for, except any that an order of spins or orbitals brings, so the crystal may be unstable against one.", "The values with spin–orbit coupling rest on a further run, with no atom moved and the spins started along c. All the others leave it out.", "The hull is built from a list of measured and predicted phases of these elements, in the same method. Most of those were relaxed by a learned potential and then loosely by DFT, which in a few left the potential's cell as it was.", "The energies of the metals with a U, and of O₂, F₂ and Cl₂, each have a shift that is fitted to measured formation enthalpies.", "The states at the Fermi level are averaged over about 0.1 eV.", "Our list of phases has no other structure of this formula, so none was compared.", "The relaxed crystal is itself among the listed phases, one from the Materials Project.", "r²SCAN+U can choose the wrong magnetic order, or give one to a crystal that really has none."], "caution": "Some of these results are doubtful; see the notes after them.", "structure": {"cell": {"a": 7.869}, "sites": [["Sr", "4a", 0, 0, 0], ["Ca", "4b", 0.5, 0.5, 0.5], ["Fe", "4c", 0.25, 0.25, 0.25], ["Sn", "4d", 0.75, 0.75, 0.75], ["O", "24g", 0.0063, 0.25, 0.25]], "relaxed_in": "r²SCAN+U (U = 2.5 eV on Fe)", "before_relaxation": {"source": "a calculated one from the Alexandria database", "space_group": "F-43m", "cell": {"a": 7.996}, "sites": [["Sr", "4a", 0, 0, 0], ["Ca", "4b", 0.5, 0.5, 0.5], ["Fe", "4c", 0.25, 0.25, 0.25], ["Sn", "4d", 0.75, 0.75, 0.75], ["O", "24g", 0.0053, 0.25, 0.25]]}}, "values": {"formation_energy_eV_per_atom": -2.294, "energy_above_hull_meV_per_atom": 118, "band_gap_eV": 0.0, "states_at_fermi_level_per_eV_per_atom": 0.14, "unenhanced_sommerfeld_coefficient_mJ_per_K2_per_mol_of_atoms": 0.33, "density_g_per_cm3": 5.43, "volume_Å3_per_atom": 12.18, "magnetic_order": "ferromagnetic", "kind_of_order_is_decided_in_this_method": true, "net_moment_μB_per_formula_unit": 4.0, "formation_energy_with_spin_orbit_eV_per_atom": -2.292, "band_gap_with_spin_orbit_eV": 0.0, "states_at_fermi_level_with_spin_orbit_per_eV_per_atom": 0.14, "dimensions_of_bonding": 3, "is_polar": false, "nearest_neighbours_Å": {"Fe–O": 1.92, "Sn–O": 2.02, "Ca–O": 2.78, "Sr–O": 2.78}, "neighbours": {"Sr": "12 O at 2.78 Å [SrO₁₂ cuboctahedron]", "Ca": "12 O at 2.78 Å [CaO₁₂ cuboctahedron]", "Fe": "6 O at 1.92 Å [FeO₆ octahedron]", "Sn": "6 O at 2.02 Å [SnO₆ octahedron]", "O": "1 Fe at 1.92 Å, 1 Sn at 2.02 Å (Fe–O–Sn 180°), 2 Sr at 2.78 Å and 2 Ca at 2.78 Å"}, "shortest_distances_of_other_pairs_Å": {"Sr–Fe": 3.41, "Sr–Sn": 3.41, "Ca–Fe": 3.41, "Ca–Sn": 3.41, "Sr–Ca": 3.93, "Fe–Sn": 3.93}, "lowest_mixture_of_other_formulas": [{"formula": "CaSnO3", "space_group": "Pnma", "share_of_atoms": 0.5, "formation_energy_eV_per_atom": -2.589, "structure_is_from": "the Materials Project"}, {"formula": "SrFeO3", "space_group": "Pm-3m", "share_of_atoms": 0.5, "formation_energy_eV_per_atom": -2.236, "structure_is_from": "the Materials Project"}], "energy_above_that_mixture_meV_per_atom": 118}, "notes_on_the_results": {"notes": ["Through its 12 O, Sr shares faces with 6 Ca, 4 Fe and 4 Sn, and corners with 12 Sr. Through its 12 O, Ca shares faces with 6 Sr, 4 Fe and 4 Sn, and corners with 12 Ca. Through its 6 O, Fe shares faces with 4 Sr and 4 Ca, and corners with 6 Sn. Through its 6 O, Sn shares faces with 4 Sr and 4 Ca, and corners with 6 Fe.", "The formation energy is relative to fcc Sr (ferromagnetic in r²SCAN, unlike the real metal; the moments lower that metal by about 8 meV per Sr atom), fcc Ca, Fe's fitted energy, grey Sn and O₂'s fitted energy.", "The Fe ions lie on a symmetry axis and, by a rough count from the net moment, may have their d level partly filled, and no run started from a Jahn–Teller distortion that alternates from ion to ion. So r²SCAN+U could have missed a gap that needs such a distortion, or an order of the orbitals or charges.", "Occupations of the d shells' natural orbitals, out of 1 for each spin, with U = 2.5 eV on Fe: Fe, majority 1.00 × 3, 0.88 × 2 and minority 0.30 × 2, 0.14 × 3.", "The electrons with a U may settle in several states, and this is the lowest that a search found in this cell.", "Its electrons could fill whole bands, but these overlap the next by at least 1.00 eV.", "The crystal comes out as a metal with its U, which suits insulators: a U favours moments, and an order of charges or orbitals that would open a gap can be missed."]}, "run_times": {"relaxation_and_ground_state": ["The learned potential PET-OMat, first guess at the structure, which DFT may not use (10 atoms): 14 s on 4 vCPUs (AMD EPYC).", "r²SCAN+U single point, 13 runs (spin-polarised): from 10 s (10 atoms, 4×4×4 k-mesh) to 24 s (20 atoms, 108 k-points, light settings) on 4 vCPUs (AMD EPYC), summing to 3.4 min.", "r²SCAN+U single point, 3 runs (spin-polarised): from 31 s (40 atoms, 128 k-points, light settings) to 49 s (40 atoms, 196 k-points) on 16 vCPUs (AMD EPYC), summing to 1.9 min.", "r²SCAN+U search for the lowest filling of the orbitals, 3 runs (spin-polarised, light settings): from 6 s (10 atoms, 3×3×3 k-mesh) to 72 s (20 atoms, 16 k-points) on 4 vCPUs (AMD EPYC), summing to 94 s.", "r²SCAN+U relaxation, 3 runs (spin-polarised): from 12 s (10 atoms, 7×7×7 k-mesh, 5 steps) to 70 s (40 atoms, 100 k-points, 7 steps) on 16 vCPUs (AMD EPYC), summing to 1.9 min.", "r²SCAN+U single point (10 atoms, 6×6×6 k-mesh, light settings): 8 s on 4 vCPUs (AMD EPYC).", "r²SCAN+U single point, 11 runs (spin-polarised): from 8 s (10 atoms, 4×4×4 k-mesh, light settings) to 53 s (20 atoms, 32 k-points) on 4 vCPUs (AMD EPYC), summing to 4.5 min.", "r²SCAN+U single point (20 atoms, 392 k-points, spin-polarised): 31 s on 16 vCPUs (AMD EPYC).", "r²SCAN+U relaxation (20 atoms, 196 k-points, spin-polarised, 6 steps): 39 s on 16 vCPUs (AMD EPYC).", "r²SCAN+U single point with band energies (10 atoms, 9×9×9 k-mesh, bands at 72 k-points, spin-polarised): 16 s on 16 vCPUs (AMD EPYC).", "r²SCAN+U single point with band energies (10 atoms, 9×9×9 k-mesh, bands at 5 k-points, spin-polarised): 18 s on 4 vCPUs (AMD EPYC).", "r²SCAN+U single point with density of states (10 atoms, 6×6×6 k-mesh, 12×12×12 k-mesh for the density of states, spin-polarised): 30 s on 4 vCPUs (AMD EPYC).", "r²SCAN+U+SOC single point with density of states (10 atoms, 6×6×6 k-mesh, 12×12×12 k-mesh for the density of states): 37 s on 16 vCPUs (AMD EPYC).", "Together these used 2.3 vCPU-hours."]}}